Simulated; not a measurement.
{"material": "A free film of polar orthorhombic (Pca2₁) Hf0.5Zr0.5O2 with (101) faces, 8 layers of cations thick, at -1.5% biaxial strain, with 1 × (OH⁻ added on the polarisation's positive face and H⁺ added on its negative one) in the cell", "series": ["A free film of polar orthorhombic (Pca2₁) Hf0.5Zr0.5O2 with (101) faces, 8 layers of cations thick, with 1 × (OH⁻ added on the polarisation's positive face and H⁺ added on its negative one) in the cell. What changes is the strain.", "A free film of polar orthorhombic (Pca2₁) Hf0.5Zr0.5O2 with (101) faces, 8 layers of cations thick, at -1.5% biaxial strain. What changes is what cancels the polarisation's bound charge.", "A free film of a compound in the phase polar orthorhombic (Pca2₁) with (101) faces, 8 layers of cations thick, at -1.5% biaxial strain, with 1 × (OH⁻ added on the polarisation's positive face and H⁺ added on its negative one) in the cell. What changes is the compound."], "method": "Plane-wave PAW DFT in VASP 6.6.1, with static nuclei and a 600 eV cutoff, on a neutral periodic film of Zr8Hf8O33H2 with 14 Å of vacuum and a dipole correction. It was cut from the crystal's r²SCAN+rVV10 structure (indexed on a cell of 5.248, 5.039 and 5.061 Å at 90.0°, 90.2° and 90.0°), with a face of 4.963 × 7.195 Å at 90.0°. Hf and Zr fill alternate planes, which cross the film. Energies are on a 2×1 k-mesh that is shifted off Γ. Levels are on a 2×2 one with Γ, which can miss a band's edge, and so are HSE06's energies, as differences from r²SCAN+rVV10's. One-shot HSE06 is HSE06's energy and levels on r²SCAN+rVV10's orbitals, without self-consistency. There is no vibrational energy, substrate or electrode. The learned potential PET-MAD, with an electrostatic term of ours, relaxed 792 arrangements of a face on 1 cut of the crystal, with the inside held, and then 37 whole films. It also relaxed 2 starts made from the forms that like films take at another thickness or strain, in a smaller cell or in a like compound, or from its own with Hf and Zr exchanged. With steps from PET-MAD, r²SCAN+rVV10 relaxed 1 structure. No larger cell was searched, and no other phase unless this film or a like one fell into it. Every atom was free, with no symmetry. The other functionals' values are single points on that structure and on its crystal's. By our own marks, a film keeps its phase if at most a twentieth of its middle layers' bonds break, as few are new, and as vectors they lie within 0.35 Å of the crystal's on average. A bond that moves by over 1.2 Å counts as broken.", "known_errors": ["We have no measured energy for this sort of ending.", "The crystals' ionisation energies in HSE06, one-shot or self-consistent, against 9 from photoemission on oxides and GaN: 7% off on average (our mark is 10%), and 3 are too large in size; the changes between them are 71% off (mark 50%), and 24 of 27 go the right way. This missed our marks.", "A search with twice the effort, from another seed, found a lower form, by over 0.02 J/m², in 3 of 34 films with an ending or moved ions that keep their phase. The largest gain was 0.09 J/m², or 8% of their mean surface energy.", "The records give the forms so found, but a film with no such start may have missed as much.", "With hydrogen on the faces, the levels depend on which of several nearly tied arrangements is lowest. In 33 of our first 94 watered films with several forms, those within 0.1 eV of each other differed by over 0.5 eV in the vacuum's step, and by up to 1.9 eV, or 30% of an ionisation energy.", "In PBEsol, Quantum ESPRESSO's energies for each area differ from VASP's by 1.1% on average, in 82 of our bare films.", "On average over the 306 of our bare Hf0.5Zr0.5O2 films that had both, one-shot HSE06 differs from self-consistent HSE06 by 0.2% in the energy for each area, +0.05 eV (+0.6%) in the ionisation energy and +0.13 eV (+2.4%) in the gap."], "doubts": ["Some of these results are doubtful; see the notes after them."], "thickness_at_the_crystal's_density_nm": 1.47, "r²SCAN+rVV10_phase": "Of the 81 bonds that its middle has as cut, it has broken 0, and it has made 0 new. As vectors they lie 0.11 Å from the crystal's. The coordination there is 6.8. So it keeps its phase.", "energies": {"about": "The film's energy over that of its crystal under the same strain and the gases, for the area of its two faces, so it's their mean. The cell takes up 1 H2O, as free molecules at 0 K.", "surface_energy_J_per_m2": {"r²SCAN+rVV10": 1.409, "r²SCAN": 1.201, "PBEsol": 1.134, "LDA": 1.297, "one-shot HSE06": 1.144, "HSE06": 1.14, "spread_as_percent_of_the_main_value": 20}, "the_compound's_usual_phase": "monoclinic (P2₁/c)", "the_film's_energy_over_that_phase's_crystal_and_the_gases_meV_per_cation": {"r²SCAN+rVV10": 450.5, "r²SCAN": 414.1, "PBEsol": 386.5, "LDA": 402.7, "one-shot HSE06": 403.6, "HSE06": 402.9}, "its_own_crystal's_part_of_that_meV_per_cation": {"r²SCAN+rVV10": 57.9, "r²SCAN": 79.5, "PBEsol": 70.5, "LDA": 41.4, "one-shot HSE06": 84.8, "HSE06": 85.2}, "energy_of_the_change_from_the_bare_film_eV": {"for": "each pair of charges", "r²SCAN+rVV10": -3.805, "r²SCAN": -3.541, "PBEsol": -3.37, "LDA": -3.839, "one-shot HSE06": -3.203, "HSE06": -3.195, "methods_agree_on_the_sign": "yes"}}, "r²SCAN+rVV10_stress": {"about": "The film's stress beyond its crystal's, as the mean of its two faces. It's positive where a face would shrink, and x is along the cell's first axis.", "surface_stress_N_per_m": {"xx": 1.24, "yy": 5.63, "xy": -1.45}, "the_crystal's_own_GPa": {"xx": -6.52, "yy": -5.91, "xy": 0.06}}, "r²SCAN+rVV10_polarisation": {"the_crystal's_bound_charge_by_formal_charges": "0.91 e on each face of the cell (41 μC/cm²), positive on the bottom", "opposite_charge_of_the_moved_ions_e": 1, "cations'_mean_shift_against_the_anions_along_x_y_and_the_normal_A": {"in_the_crystal": [0.0, -0.215, -0.21], "in_the_film's_middle": [0.001, -0.242, -0.24]}, "about_that_shift": "The film's is the crystal's, plus the mean change in each middle cation's offset from the centre of the 8 anions that are its nearest in the unstrained crystal.", "that_shift_in_the_middle_along_the_crystal's_as_percent_of_it": 114}, "levels_eV": {"the_top's_vacuum_over_the_bottom's": {"r²SCAN+rVV10": -0.03, "r²SCAN": -0.04, "PBEsol": -0.01, "LDA": 0.03, "HSE06": -0.1}, "about_the_edges": "Against the vacuum beside each face. The film's own edges are its last filled and first empty levels, wherever in the film they lie. The crystal's edges are those of the bulk, placed by the mean potential at the middle layers' cations, so they leave out surface states and confinement.", "the_film's_own_edges": {"r²SCAN+rVV10": {"top": {"ionisation_energy": 6.16, "electron_affinity": 1.89}, "bottom": {"ionisation_energy": 6.2, "electron_affinity": 1.93}, "gap": 4.27}, "one-shot HSE06": {"top": {"ionisation_energy": 6.92, "electron_affinity": 1.44}, "bottom": {"ionisation_energy": 6.96, "electron_affinity": 1.48}, "gap": 5.48}, "HSE06": {"top": {"ionisation_energy": 6.84, "electron_affinity": 1.41}, "bottom": {"ionisation_energy": 6.94, "electron_affinity": 1.51}, "gap": 5.43}}, "the_crystal's_edges": {"r²SCAN+rVV10": {"top": {"ionisation_energy": 6.26, "electron_affinity": 1.71}, "bottom": {"ionisation_energy": 6.29, "electron_affinity": 1.75}, "gap": 4.55}, "one-shot HSE06": {"top": {"ionisation_energy": 7.01, "electron_affinity": 1.24}, "bottom": {"ionisation_energy": 7.05, "electron_affinity": 1.28}, "gap": 5.77}, "HSE06": {"top": {"ionisation_energy": 6.9, "electron_affinity": 1.22}, "bottom": {"ionisation_energy": 7.0, "electron_affinity": 1.32}, "gap": 5.68}}, "change_in_the_crystal's_ionisation_energy_from_the_bare_film_as_the_faces'_mean": {"r²SCAN+rVV10": -0.41, "one-shot HSE06": -0.42, "HSE06": -0.45, "methods_agree_on_the_sign": "yes"}}, "r²SCAN+rVV10_structure": {"about": "Coordinations are Hoppe's effective ones, with their weighted bond lengths. An anion's charge is Bader's, with its hydrogens'. A face's anions are those down to 1.2 Å under its outer layer of cations.", "space_group_within_0.05_A": "P1", "its_cut_leaves_two_like_faces": false, "the_crystal": {"coordination": 6.8, "bond_A": 2.129, "bader_charge_e": 2.67, "anions": ["4 O on 3 cations at 2.10 Å, -1.33 e", "4 O on 4 cations at 2.17 Å, -1.34 e"]}, "layers_of_cations_from_the_top": {"coordination": [5.1, 6.5, 6.8, 6.8, 6.7, 6.8, 6.8, 5.2], "bond_A": [2.067, 2.122, 2.129, 2.13, 2.131, 2.142, 2.162, 2.068], "bader_charge_e": [2.6, 2.66, 2.67, 2.67, 2.67, 2.67, 2.65, 2.6]}, "spacings_between_them_A": [1.669, 1.922, 1.811, 1.847, 1.842, 1.841, 1.682], "their_changes_from_the_crystal's_percent": [-9.4, 4.3, -1.7, 0.2, 0.0, -0.1, -8.7], "each_face's_anions_and_any_foreign_ones_inside": {"top": ["1 O on 2 cations at 1.97 Å, -1.24 e", "3 O on 3 cations at 2.13 Å, -1.32 e", "1 OH on 2 cations at 2.22 Å, -0.71 e"], "bottom": ["1 O on 2 cations at 2.01 Å, -1.27 e", "2 O on 3 cations at 2.18 Å, -1.33 e", "1 OH on 2 cations at 2.21 Å, -0.70 e"]}, "cell_A": [[4.963, 0.0, 0.0], [0.0, 7.195, 0.0], [0.0, 0.0, 29.0]], "fractional_positions": {"H": "0.0986 0.9676 0.7593; 0.7982 0.2051 0.2407", "O": "0.9028 0.9691 0.7588; 0.5668 0.4592 0.7306; 0.0709 0.5972 0.7220; 0.4589 0.9836 0.7219; 0.0666 0.2179 0.6917; 0.4579 0.7182 0.6622; 0.9155 0.8511 0.6607; 0.5356 0.2399 0.6587; 0.9298 0.4827 0.6280; 0.5432 0.9802 0.5988; 0.0791 0.1105 0.5970; 0.4586 0.4961 0.5954; 0.0745 0.7445 0.5654; 0.4554 0.2398 0.5347; 0.9166 0.3729 0.5330; 0.5432 0.7554 0.5324; 0.9159 0.0068 0.5035; 0.5444 0.4985 0.4713; 0.0866 0.6406 0.4712; 0.4488 0.0162 0.4683; 0.0871 0.2663 0.4409; 0.9043 0.9156 0.4101; 0.4545 0.7666 0.4085; 0.5517 0.2725 0.4022; 0.9082 0.5388 0.3830; 0.0884 0.2027 0.3475; 0.4381 0.5486 0.3441; 0.5520 0.0251 0.3375; 0.1059 0.8402 0.3271; 0.8523 0.5510 0.2924; 0.4009 0.3195 0.2746; 0.8712 0.1471 0.2678; 0.3496 0.8236 0.2501", "Hf": "0.7143 0.2040 0.7215; 0.2554 0.4669 0.6692; 0.7293 0.7188 0.6011; 0.2659 0.9810 0.5379; 0.7307 0.2377 0.4733; 0.2702 0.4985 0.4129; 0.7481 0.7637 0.3533; 0.2499 0.0543 0.2866", "Zr": "0.7345 0.7322 0.7190; 0.2698 0.9907 0.6562; 0.7308 0.2559 0.5917; 0.2684 0.5133 0.5300; 0.7292 0.7756 0.4672; 0.2688 0.0388 0.4006; 0.7218 0.3128 0.3332; 0.2421 0.5938 0.2839"}}, "notes_on_the_results": {"doubts": ["The bare film that its change counts from is only metastable, 0.16 J/m² over one that has left the phase, in r²SCAN+rVV10."]}, "run_times": ["a crystal's r²SCAN+rVV10 relaxation in VASP, with steps from PET-MAD, 2 runs (12 atoms): 255 to 281 s each on 16 vCPUs (AMD EPYC, Intel Xeon).", "a crystal's r²SCAN+rVV10 relaxation in VASP, with steps from PET-MAD (12 atoms): 582 s on 8 vCPUs (AMD EPYC).", "a search of the faces with the learned potential PET-MAD, 5 runs (48 to 51 atoms): 307 to 495 s each on 16 vCPUs (AMD EPYC, Intel Xeon).", "a film's r²SCAN+rVV10 relaxation in VASP, with steps from PET-MAD, 12 runs (48 to 51 atoms): 436 to 2,226 s each on 16 vCPUs (AMD EPYC, Intel Xeon).", "relaxations with the learned potential PET-MAD, 6 runs (48 to 51 atoms): 38 to 145 s each on 8 vCPUs (AMD EPYC, Intel Xeon).", "a film's single points in VASP, in r²SCAN+rVV10, r²SCAN, PBEsol and the LDA, with Bader's charges by critic2, 2 runs (48 to 51 atoms): 579 to 599 s each on 16 vCPUs (AMD EPYC, Intel Xeon).", "a film's one-shot HSE06 single point in VASP, after one in r²SCAN+rVV10, 2 runs (48 to 51 atoms): 646 to 858 s each on 16 vCPUs (AMD EPYC).", "a film's HSE06 single point in VASP, after one in r²SCAN+rVV10, 2 runs (48 to 51 atoms): 7,075 to 7,078 s each on 32 vCPUs (Intel Xeon).", "a crystal's single points in VASP, in r²SCAN+rVV10, r²SCAN, PBEsol and the LDA, with Bader's charges by critic2, 2 runs (12 atoms): 143 to 184 s each on 8 vCPUs (AMD EPYC, Intel Xeon).", "a crystal's one-shot HSE06 single point in VASP, after one in r²SCAN+rVV10, 4 runs (12 atoms): 174 to 288 s each on 8 vCPUs (AMD EPYC).", "a crystal's HSE06 single point in VASP, after one in r²SCAN+rVV10, 4 runs (12 atoms): 929 to 1,161 s each on 32 vCPUs (AMD EPYC).", "a crystal's single points in VASP, in r²SCAN+rVV10, r²SCAN, PBEsol and the LDA, with Bader's charges by critic2, 2 runs (12 atoms): 169 to 322 s each on 16 vCPUs (AMD EPYC).", "a molecule's r²SCAN+rVV10 relaxation in VASP, and its single points in the other functionals (3 atoms): 457 s on 16 vCPUs (AMD EPYC)."]}